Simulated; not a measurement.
{"formula": "NaBaCdAs2", "space_group": "C2/m", "property": "band gap", "method": {"name": "HSE06, without phonons or spin–orbit coupling, but for the values that name the coupling", "program": "dft", "known_error": "In our tests on 27 semiconductors to which it gave under 1 eV, HSE06 missed the measured gap by 0.2 eV on average."}, "notes": ["HSE06's band edges were sought on its k-mesh, at points where the ground state's bands lie at or near their edges, and where its own levels pointed to a narrower gap. So a place that symmetry doesn't fix is usually taken from those bands, and is only rough.", "The change that spin–orbit coupling makes to the gap is from HSE06 made self-consistent with it.", "Coordinates of k are in the reciprocal axes of the conventional cell."], "values": {"band_gap_eV": 0.46, "gap_type": "indirect", "valence_top_at": "zone-boundary point k = (0, 0, 0.5)", "conduction_bottom_at": "near k = (0.29, 0, −0.37)", "least_direct_gap_eV": 0.57, "least_direct_gap_at": "near k = (0.29, 0, −0.4)", "band_gap_with_spin_orbit_eV": 0.46, "least_direct_gap_with_spin_orbit_eV": 0.56}, "structure": {"cell": {"a": 13.563, "b": 4.469, "c": 10.86, "beta": 123.07}, "sites": [["Na", "4i", 0.1412, 0, 0.1014], ["Ba", "4i", 0.0271, 0, 0.686], ["Cd", "4i", 0.2994, 0, 0.6422], ["As", "4i", 0.3338, 0, 0.408], ["As", "4i", 0.4787, 0, 0.099]], "relaxed_in": "r²SCAN+rVV10", "starting_structure": "a calculated one from the Alexandria database"}, "ground_state": {"method": "r²SCAN+rVV10", "program": "dft", "energy_above_hull_meV_per_atom": 55, "band_gap_eV": 0.18, "magnetic_order": "none"}, "notes_on_the_results": {"notes": ["At their nearest, the two edges' k-points lie 0.22 Å⁻¹ apart."]}, "run_times": {"this_property": ["HSE06 single point with band energies, 6 runs (10 atoms): from 15 s (24 k-points, bands at 4 k-points) to 48 s (60 k-points, bands at 10 k-points) on 16 vCPUs (Intel Xeon), summing to 2.9 min.", "r²SCAN+SOC single point with band energies (10 atoms, 48 k-points, with a search for the band edges over many further k-points): 12 s on 16 vCPUs (Intel Xeon).", "HSE06+SOC single point with band energies, 3 runs (10 atoms, 24 k-points): from 2.0 min (bands at 3 k-points) to 2.2 min (bands at 10 k-points) on 32 vCPUs (Intel Xeon), summing to 6.2 min.", "r²SCAN single point, 2 runs (10 atoms): 12 s (36 k-points) and 23 s (160 k-points) on 4 vCPUs (Intel Xeon).", "r²SCAN single point with band energies (10 atoms, 108 k-points, bands at 141 k-points): 15 s on 16 vCPUs (Intel Xeon).", "r²SCAN single point with band energies, 2 runs (10 atoms, 108 k-points): 33 s (bands at 25 k-points) and 37 s (bands at 39 k-points) on 4 vCPUs (Intel Xeon).", "Together these used 4.3 vCPU-hours."]}}